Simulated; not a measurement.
{"material": "amorphous Si₀.₇Ti₀.₃O₂ on monolayer MoS₂", "family": "amorphous insulators on monolayer channels", "design": {"channel": "MoS2", "host": "Si", "guest": "Ti", "share": 0.3, "nitrogen": 0}, "what": "band alignment of amorphous Si₀.₇Ti₀.₃O₂ and monolayer MoS₂, as the mean of 16 stacks", "method": "A stack is periodic, with one perfect trigonal prismatic sheet of 12 formula units between the two faces of a film of the insulator. The film was melted and quenched alone by the learned potential PET-MAD, with every mass set to 25 u, and four hydrogens on each face, which extra anions balance (two H₂O in an oxide). Restraints kept it within 21 Å, the anions apart, and each hydrogen on an anion near its face. That potential, with D3's dispersion, laid the sheet on the film and set the stack's height. Then r²SCAN+rVV10 relaxed its atoms for up to about eight steps at Γ, and r²SCAN at one other k-point lined up the sheet and the film's middle by the potentials at their atoms. The insulator's edges are medians over 6 cells of the glass alone, which PET-MAD quenched and r²SCAN relaxed. They are from PBE0 with 1/ε∞ of exact exchange, in one snapshot of PET-MAD's zero-point and 300 K vibrations. The sheet is cut from the 2H crystal, as r²SCAN+rVV10 relaxes that. Its edges are the free sheet's in HSE06, each moved as spin–orbit coupling moves r²SCAN's. The code is our DFT code, but for the crystal, the spin–orbit shifts and the glass's ε∞, which are VASP's. The optical permittivity is from r²SCAN in VASP.", "check_against_measurements": {"summary": "This method failed its check, against 20 barriers for holes by photoemission on MoS₂ and WS₂ of one or more layers. A change of insulator was 1.31 eV off (root mean square), where 0.5 was allowed and predicting no change gives 1.28. The values were 1.0 eV off, and the worst, one each of TiO₂ and ZnO, 2.5 eV. Three changes of channel on silica were 0.95 eV off, against 0.57. Six conduction edges by internal photoemission were from 0.4 eV too low to 1.4 eV too high. These figures are from before hydrogen was tethered to the anions in the melt. The channel's gap, which the barrier for electrons subtracts, is unchecked, as are the density, the permittivity and the bonds.", "properties": {}}, "caveats": ["The barriers rest on the dipoles of the film's faces, which the potential and the assumed amount of hydrogen set, and the standard errors leave that out. The potential feels no long-range field, and nothing keeps a film unpolarised. So a stack's barriers are for the film's middle, between faces whose own can differ by 2 eV. An insulator that is grown on a sheet may meet it quite differently, and its screening of the sheet's gap isn't included.", "A stack has a gap if r²SCAN gives it over 0.3 eV at its one k-point. The others are averaged in, and the mean is unsound if they are the majority.", "By our own rule, a cell is partly crystallised if its cations' strongest Bragg peak is over half a perfect crystal's. Glassy ones have 0.15 to 0.4 of it, and some lie between.", "The hybrid's gaps of these glasses can miss those of real films by about 2 eV either way. Silica's is 9.9 eV against a measured 8.9 (Afanas'ev and Stesmans, 2000).", "The quick quench leaves defects in some films, such as molecules of water, or silicon with under four anions."], "against_photoemission": "This very pair wasn't compared. In the check's SiO₂ on monolayer MoS₂, the insulator's conduction edge over the channel's valence edge is 1.41 eV above one group's measured value. In the check's SiO₂ on multilayer MoS₂, the insulator's conduction edge over the channel's valence edge is 0.97 eV above one group's measured value. This design may miss by another amount.", "percent_of_stacks_with_a_gap": 100.0, "channel_gap_ev": 2.088, "values": {"electron_barrier_ev": 1.43, "hole_barrier_ev": 3.693, "insulator_gap_ev": 7.212, "density_g_cm3": 2.359, "optical_permittivity": 2.533}, "standard_errors_of_sampling": {"electron_barrier_ev": 0.162, "hole_barrier_ev": 0.107, "insulator_gap_ev": 0.155, "density_g_cm3": 0.018, "optical_permittivity": 0.032}, "standard_deviation_between_stacks_ev": 0.308, "with_the_glass_edges_from": {"r2scan": {"electron_barrier_ev": 0.214, "hole_barrier_ev": 1.702}, "hse06": {"electron_barrier_ev": 0.735, "hole_barrier_ev": 2.506}, "dielectric_dependent_pbe0_at_rest": {"electron_barrier_ev": 1.714, "hole_barrier_ev": 3.83}}, "partly_crystallised_but_counted_with_the_rest": {"stacks": "0 of 16", "cells_of_the_glass": "0 of 6"}, "estimate_for_four_sheets": {"how": "No such stack was calculated. Four free sheets' edges are placed by the potentials at their outermost sheet's atoms, in the monolayer's line-up. They are from a 6×6 k-mesh, which can widen the gap by about 0.1 eV.", "electron_barrier_ev": 1.438, "hole_barrier_ev": 4.233, "channel_gap_ev": 1.541}, "definitions": "The barrier for holes is the channel's valence edge less the insulator's, and that for electrons is the insulator's conduction edge less the channel's. By our own rule, the glass's valence edge passes over one filled level for every 20 anions, which in oxides usually puts it 0.2 to 0.7 eV under the highest, and with nitrogen can put it further. Its conduction edge passes over up to as many empty levels that are spread over fewer than ten atoms.", "run_times": ["r²SCAN and HSE06 on the channel in our DFT code, 2 runs (3 to 12 atoms): 8 to 30 s each on 16 vCPUs (AMD EPYC, Intel Xeon).", "melt, quench and vibrations of the glass with PET-MAD, 6 runs (111 atoms): 951 to 2,157 s each on 4 vCPUs (AMD EPYC, Intel Xeon).", "r²SCAN relaxation of the glass in our DFT code, 6 runs (111 atoms): 108 to 285 s each on 16 vCPUs (AMD EPYC).", "levels of the glass in our DFT code, once with HSE06 and twice with dielectric-dependent PBE0, 6 runs (111 atoms): 272 to 908 s each on 16 vCPUs (AMD EPYC, Intel Xeon).", "melt and quench of the film with PET-MAD, 16 runs (132 atoms): 1,597 to 3,472 s each on 4 vCPUs (AMD EPYC).", "relaxation of the sheet on the film with PET-MAD and D3, 16 runs (168 atoms): 308 to 651 s each on 4 vCPUs (AMD EPYC).", "r²SCAN+rVV10 relaxation of the stack in our DFT code, 16 runs (168 atoms): 65 to 126 s each on 16 vCPUs (AMD EPYC)."]}